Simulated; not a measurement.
{"formula": "BaPdWO6", "space_group": "P312", "property": "Bader charges", "method": {"name": "r²SCAN, with Bader's analysis of the density", "program": "our DFT code", "known_error": "In our tests on over 100 crystals, our DFT code's and VASP's mean charges of an element differed by 0.01 e in the median, and by about 0.3 e at most, in perchlorates, where our DFT code's match a calculation with all the electrons."}, "notes": ["A Bader charge is not an oxidation state: in a salt it's usually smaller, and in an alloy it also counts how the atoms share the space.", "Our own script averages the atoms' charges, and gives any maximum of the density on a bond between two like atoms of a non-metal or metalloid to those atoms.", "The values leave out spin–orbit coupling.", "The remaining notes are on the crystal's structure and ground state.", "In our tests on compounds of Rh, Ir, Pd, Pt or Au with oxygen or a halogen, the gap in r²SCAN was typically 30 to 50% narrower than HSE06's, which may itself be too wide."], "values": {"mean_charges_e": {"Ba": 1.72, "Pd": 1.52, "W": 3.12, "O": -1.06}, "mean_basin_volumes_Å3": {"Ba": 25.8, "Pd": 11.2, "W": 8.8, "O": 15.1}}, "structure": {"cell": {"a": 5.256, "c": 5.719}, "sites": [["Ba", "1a", 0, 0, 0], ["Pd", "1d", "1/3", "2/3", 0.5], ["W", "1f", "2/3", "1/3", 0.5], ["O", "6l", 0.3895, 0.0112, 0.6897]], "relaxed_in": "r²SCAN", "starting_structure": "a calculated one from the Alexandria database"}, "ground_state": {"method": "r²SCAN", "program": "our DFT code", "energy_above_hull_meV_per_atom": 79, "magnetic_order": "none"}, "run_times": {"this_property": ["Our DFT code, r²SCAN single point with Bader charges (9 atoms, 7×7×7 k-mesh): 13 s on 4 vCPUs (AMD EPYC)."]}}